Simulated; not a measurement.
{"formula": "C13H10AgF3N4O3S", "space_group": "P-1", "property": "refractive index and optical absorption", "method": {"name": "r²SCAN+rVV10 by independent particles, moved to HSE06's gap, without excitons, local fields, phonons or spin–orbit coupling", "program": "dft", "known_error": "In our tests on 54 crystals with direct gaps over 1.2 eV, it missed the refractive index measured below the gap by 3% on average, while Abbe numbers were about a quarter too high, and absorption near the edge was often only half the measured."}, "notes": ["Local fields would lower the index and the absorption most for light polarised perpendicular to its chains.", "The onsets share the error of HSE06's gap. In our tests on 80 compounds of Cu or Ag, HSE06 missed the measured gap by 0.35 eV on average, and was usually too narrow.", "Coordinates of k are in the reciprocal axes of the conventional cell.", "The remaining notes are on the crystal's structure and ground state.", "r²SCAN+rVV10 puts Cu's and Ag's filled d levels too high, so such a compound's gap is typically 0.6 to 1.1 eV too narrow, and can close."], "caution": "Some of these results are doubtful; see the notes after them.", "values": {"refractive_index_at_long_wavelengths": 1.82, "electronic_permittivity": 3.31, "refractive_index_at_589_nm": 1.91, "refractive_index_at_589_nm_by_polarisation": {"at 44° from b": 1.56, "at 33° from a": 1.81, "at 49° from b": 2.28}, "birefringence_at_long_wavelengths": 0.569, "birefringence_at_589_nm": 0.722, "abbe_number": null, "onset_of_direct_absorption_at_1_per_μm_eV": 2.85, "onset_above_band_gap_eV": 0.16, "onset_of_direct_absorption_at_10_per_μm_eV": 3.65, "direct_absorption_at_589_nm_per_μm": 0, "efficiency_of_an_ideal_solar_cell_0.5_μm_thick_by_direct_absorption_percent": 5.1}, "structure": {"cell": {"a": 8.777, "b": 8.766, "c": 10.68, "alpha": 74.89, "beta": 71.03, "gamma": 84.09}, "sites": [["Ag", "2i", 0.1224, 0.1282, 0.4437], ["C", "2i", 0.0563, 0.3754, 0.7661], ["C", "2i", 0.0918, 0.5449, 0.2237], ["C", "2i", 0.1086, 0.6507, 0.4042], ["C", "2i", 0.1134, 0.284, 0.6718], ["C", "2i", 0.1589, 0.451, 0.1236], ["C", "2i", 0.1744, 0.559, 0.312], ["C", "2i", 0.1904, 0.9964, 0.1898], ["C", "2i", 0.2696, 0.9095, 0.0956], ["C", "2i", 0.3951, 0.947, 0.2881], ["C", "2i", 0.4167, 0.6801, 0.6418], ["C", "2i", 0.4182, 0.8371, 0.0994], ["C", "2i", 0.4823, 0.8595, 0.197], ["C", "2i", 0.5003, 0.2575, 0.9973], ["O", "2i", 0.1164, 0.7575, 0.6652], ["O", "2i", 0.2213, 0.7926, 0.8415], ["O", "2i", 0.3059, 0.969, 0.612], ["N", "2i", 0.0325, 0.2704, 0.5881], ["N", "2i", 0.2501, 0.0127, 0.2863], ["N", "2i", 0.3053, 0.4001, 0.1037], ["N", "2i", 0.3569, 0.3141, 0.0055], ["H", "2i", 0.0754, 0.0548, 0.1897], ["H", "2i", 0.1262, 0.3833, 0.8312], ["H", "2i", 0.0838, 0.4261, 0.0676], ["H", "2i", 0.1679, 0.6638, 0.4752], ["H", "2i", 0.2259, 0.2173, 0.6619], ["H", "2i", 0.2176, 0.8973, 0.0196], ["H", "2i", 0.2891, 0.4985, 0.3072], ["H", "2i", 0.4019, 0.1923, 0.7981], ["H", "2i", 0.4403, 0.9655, 0.3659], ["H", "2i", 0.4361, 0.7221, 0.9363], ["S", "2i", 0.2457, 0.8154, 0.697], ["F", "2i", 0.3935, 0.5345, 0.7234], ["F", "2i", 0.438, 0.6689, 0.5141], ["F", "2i", 0.4464, 0.2665, 0.3565]], "relaxed_in": "r²SCAN+rVV10", "starting_structure": "a measured one from the Crystallography Open Database"}, "ground_state": {"method": "r²SCAN+rVV10", "program": "dft", "energy_above_hull_meV_per_atom": 340, "magnetic_order": "none"}, "notes_on_the_results": {"notes": ["Every transition is moved up by 1.12 eV, which makes the least direct gap 2.71 eV, as in HSE06. The band gap in HSE06 is 2.69 eV, and without phonons nothing is absorbed between the two.", "The transition across r²SCAN+rVV10's least direct gap, at the zone-boundary point k = (0, 0.5, 0.5), is weak: its Kane energy 2|p|²/m is 0.02 eV, as a mean over polarisations. The first transition at that point whose mean Kane energy is 1 eV or more lies 1.14 eV higher.", "Some polarisation reaches 1 per μm at 2.71 eV, but from 3.08 to 3.39 eV none does, and only at 4.11 eV do they all. The first polarisation lies at 17° from b and the last at 32° from c, 82° apart. In between, the strongest absorption falls back to 0.05 per μm, at 3.12 eV.", "Up to 10 eV, the mean ε₂, smoothed by 0.1 eV, has 6 peaks, of which the lowest in energy and the most prominent are 0.32 at 3.0 eV, 6.6 at 3.9 eV, 1.8 at 5.8 eV and 2.3 at 6.6 eV.", "The mean index rises by 0.0924 from 656 to 486 nm, for an Abbe number of 9.8, which doesn't count, since the crystal absorbs at or near those wavelengths.", "Sunlight (AM1.5G) offers 4.1 mA/cm² above the band gap of 2.69 eV, of which a film 500 nm thick on a mirror, with no reflection at its front, absorbs 2.3. With only the radiative loss of a perfect absorber with that gap, a film's efficiency would be 5.1%.", "A weaker band lies below the main absorption, and the onset at 1 per μm may be either's.", "The remaining notes are on the crystal's structure and ground state.", "Its volume ends 6% smaller than in the measured structure from which it began. The calculation leaves out thermal and zero-point expansion."]}, "run_times": {"this_property": ["HSE06 single point with band energies (70 atoms, 12 k-points, bands at 7 k-points): 50 s on 32 vCPUs (AMD EPYC).", "r²SCAN+rVV10 single point with independent-particle optics (70 atoms, 36 k-points, 322 bands, k·p interpolation between the k-points): 1.8 min on 16 vCPUs (AMD EPYC).", "r²SCAN+rVV10 single point with independent-particle optics (70 atoms, 36 k-points, 1 k-point for the optics, 92 empty bands): 32 s on 16 vCPUs (AMD EPYC).", "Together these used 64 vCPU-minutes."]}}